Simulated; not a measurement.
{"formula": "RaLa2Cr2TiO9", "space_group": "Cmmm", "property": "relaxed structure and formation energy", "method": {"name": "r²SCAN+U (U = 1 eV on Cr and 1.4 eV on Ti)", "program": "dft", "known_error": "On oxides and halides with a U in our tests, it missed measured formation enthalpies by 0.03 eV per atom and volumes by 1% on average."}, "notes": ["DFT took every step of the relaxation. No distortion of lower symmetry was looked for, except any that an order of spins or orbitals brings, so the crystal may be unstable against one.", "The values with spin–orbit coupling rest on a further run, with no atom moved and the spins started along c. All the others leave it out.", "The hull is built from a list of measured and predicted phases of these elements, in the same method. Most of those were relaxed by a learned potential and then loosely by DFT, which in a few left the potential's cell as it was.", "The energies of the metals with a U, and of O₂, F₂ and Cl₂, each have a shift that is fitted to measured formation enthalpies.", "A label such as O1 counts that element's sites, in the structure's order.", "The formation energy is relative to bcc Ra, double hcp La, Cr's fitted energy, Ti's fitted energy and O₂'s fitted energy.", "Our list of phases has no other structure of this formula, so none was compared.", "Nearly all the compounds of Ra from which the hull is built are copies of like elements' compounds, so a missing competing phase is likelier than usual.", "Radium has no stable isotope, so this crystal is radioactive.", "Its gap is called direct or indirect in the zone of the magnetic cell, which is twice as large as the crystal's primitive cell and folds its bands.", "In our tests on oxides, the gap in r²SCAN with a U missed measured ones by 0.5 eV on average, and was about as often too wide as too narrow.", "r²SCAN+U can choose the wrong magnetic order, or give one to a crystal that really has none."], "values": {"formation_energy_eV_per_atom": -3.204, "energy_above_hull_meV_per_atom": 26, "band_gap_eV": 2.28, "gap_is_direct": true, "least_direct_gap_eV": 2.28, "density_g_per_cm3": 7.25, "volume_Å3_per_atom": 12.21, "magnetic_order": "antiferromagnetic", "kind_of_order_is_decided_in_this_method": true, "net_moment_μB_per_formula_unit": 0.0, "formation_energy_with_spin_orbit_eV_per_atom": -3.204, "band_gap_with_spin_orbit_eV": 2.28, "dimensions_of_bonding": 3, "is_polar": false, "nearest_neighbours_Å": {"Cr–O": 1.96, "Ti–O": 1.96, "La–O": 2.54, "Ra–O": 2.81}, "neighbours": {"Ra": "12 O (2 at 2.81, 8 at 2.86 and 2 at 2.91 Å) [RaO₁₂ cuboctahedron]", "La": "12 O at 2.54 to 2.84 Å [LaO₁₂ cuboctahedron]", "Cr": "6 O (2 at 1.96, 2 at 1.97 and 2 at 2.00 Å) [CrO₆ octahedron, angles 86 to 96°]", "Ti": "6 O at 1.96 Å [TiO₆ octahedron, angles 84 to 96°]", "O1": "2 Ti at 1.96 Å (180° apart), 2 Ra at 2.81 Å and 2 La at 2.84 Å", "O2": "2 Cr at 1.96 Å (180° apart) and 4 La at 2.75 Å", "O3": "2 Cr at 1.97 Å (173° apart), 3 La (1 at 2.54 and 2 at 2.81 Å) and 1 Ra at 2.91 Å", "O4": "1 Ti at 1.96 Å, 1 Cr at 2.00 Å (Ti–O–Cr 174°), 2 La at 2.74 Å and 2 Ra at 2.86 Å"}, "shortest_distances_of_other_pairs_Å": {"La–Cr": 3.31, "Ra–Cr": 3.41, "Ra–Ti": 3.43, "La–Ti": 3.46, "La–La": 3.84, "Cr–Cr": 3.91, "Ra–Ra": 3.93, "Ti–Ti": 3.93, "Cr–Ti": 3.96, "Ra–La": 4.0}, "lowest_mixture_of_other_formulas": [{"formula": "LaCrO3", "space_group": "Pnma", "share_of_atoms": 0.667, "formation_energy_eV_per_atom": -3.199, "structure_is_from": "the Materials Project"}, {"formula": "RaTiO3", "space_group": "Amm2", "share_of_atoms": 0.333, "formation_energy_eV_per_atom": -3.291, "structure_is_by_analogy": true}], "energy_above_that_mixture_meV_per_atom": 26}, "structure": {"cell": {"a": 5.617, "b": 16.598, "c": 3.929}, "sites": [["Ra", "2a", 0, 0, 0], ["La", "4i", 0, 0.3287, 0], ["Cr", "4j", 0, 0.168, 0.5], ["Ti", "2c", 0.5, 0, 0.5], ["O", "2b", 0.5, 0, 0], ["O", "4f", 0.25, 0.25, 0.5], ["O", "4i", 0, 0.1755, 0], ["O", "8q", 0.2345, 0.4124, 0.5]], "relaxed_in": "r²SCAN+U (U = 1 eV on Cr and 1.4 eV on Ti)", "before_relaxation": {"source": "a guess, made by putting other elements into another crystal's structure, with its cell estimated from like compounds, by learned potentials and a fit to DFT's volumes", "space_group": "Cmmm", "cell": {"a": 5.592, "b": 16.594, "c": 3.927}, "sites": [["Ra", "2a", 0, 0, 0], ["La", "4i", 0, 0.3285, 0], ["Cr", "4j", 0, 0.1668, 0.5], ["Ti", "2c", 0.5, 0, 0.5], ["O", "2b", 0.5, 0, 0], ["O", "4f", 0.25, 0.25, 0.5], ["O", "4i", 0, 0.1746, 0], ["O", "8q", 0.238, 0.4134, 0.5]]}}, "notes_on_the_results": {"notes": ["Through its 12 O, Ra shares faces with 2 Ra, 4 La, 4 Cr and 4 Ti, and corners with 2 Ra and 10 La. Through its 12 O, La shares faces with 2 Ra, 4 La, 6 Cr and 2 Ti, and corners with 5 Ra and 7 La. Through its 6 O, Cr shares faces with 2 Ra and 6 La, and corners with 4 Cr (Cr–O–Cr 173 to 180°) and 2 Ti. Through its 6 O, Ti shares faces with 4 Ra and 4 La, and corners with 4 Cr and 2 Ti (Ti–O–Ti 180°).", "The relaxed crystal is itself among the listed phases, one built by analogy with a form of BaLa₂Cr₂TiO₉.", "Occupations of the d shells' natural orbitals, out of 1 for each spin, with U = 1 eV on Cr and 1.4 eV on Ti: Cr, majority 0.98 × 3, 0.30 × 2 and minority 0.24 × 2, 0.11 × 3; Ti, 0.29, 0.28, 0.18 × 3 in both spins."]}, "run_times": {"relaxation_and_ground_state": ["r²SCAN+U single point, 12 runs: from 23 s (15 atoms, 48 k-points, light settings) to 75 s (30 atoms, 24 k-points, spin-polarised, light settings) on 4 vCPUs (Intel Xeon), summing to 9.8 min.", "r²SCAN+U single point, 7 runs (spin-polarised): from 10 s (30 atoms, 30 k-points, light settings) to 50 s (30 atoms, 120 k-points) on 16 vCPUs, summing to 3.1 min.", "r²SCAN+U relaxation, 3 runs (spin-polarised, 7 steps): from 77 s (15 atoms, 48 k-points) to 3.0 min (30 atoms, 24 k-points) on 16 vCPUs, summing to 6.2 min.", "r²SCAN+U single point with band energies, 3 runs (30 atoms, spin-polarised): from 22 s (24 k-points, bands at 11 k-points) to 48 s (120 k-points, bands at 50 k-points) on 16 vCPUs, summing to 94 s.", "r²SCAN+U+SOC single point with band energies (30 atoms, 24 k-points, bands at 11 k-points): 7.0 min on 16 vCPUs (Intel Xeon).", "Together these used 5.4 vCPU-hours."]}}